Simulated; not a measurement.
{"material": "amorphous Ge₅₀Sb₁₉S₃₁", "family": "selector and phase-change alloys", "design": {"base": "Ge", "second": "Sb", "second_percent": 19, "third": "S", "third_percent": 31, "fourth": null, "fourth_percent": 0}, "nominal_atomic_percent": {"Ge": 50.0, "S": 31.0, "Sb": 19.0}, "method": "One cell of this glass, which learned potentials quenched from the melt and DFT then relaxed. One cell's values scatter about the glass's. The melts were cooled under a load, which was chosen to bring six trial glasses near their measured densities. So fast a quench leaves more disorder than a real glass has, and the composition may really crystallise or unmix. VASP then calculated the cells in r²SCAN+rVV10 at one k-point, without spin. A cell counts as relaxed if no force is over 0.15 eV/Å. A learned potential proposes how the ions follow a strain or a field, and directions in which it slides are pinned. That can leave one cell's modulus a fifth too high. The moduli are Voigt's averages, an upper bound. Neighbours are counted within 0.4 Å of the sum of their covalent radii but not across four-membered rings, and their means are over the atoms. The mean bond length averages each kind of bond's median. The formation energy is from the elements' crystals and molecules, whose runs had their own cutoff and k-meshes, with no correction. The electrons' responses are plain r²SCAN's. The spectrum is of independent electrons on a finer mesh, with the empty bands raised by HSE06's shift. Tauc's line is fitted where α is 100,000 to 400,000 per cm. The index is at 1550 nm, from that spectrum alone. The index leaves out the defects' absorption, below the Tauc gap or under 0.25 eV in r²SCAN. A nearly gapless cell's index can be a fifth from the others'.", "check_against_measurements": {"summary": "Against measurements on chalcogenide films and glasses, this method's mean error, and its root-mean-square error in a change, were: density 3% low and 4% (32 cases, and 1 with no value); Young's modulus 14% low and 20% (32 cases); index 7% high and 11% (18 cases); dielectric constant κ 4% high and 24% (8 cases, and 2 with no value); Tauc gap 22% low and 29% (27 cases). Over amorphous materials of all sorts, they were 1% high and 2% for 50 bond lengths, and 1% high and 13% for 53 coordination numbers. Between like materials the Tauc gap did no better than predicting no change. There were too few cases to judge dielectric constant κ. No formation energy or thermal conductivity was compared.", "properties": {"density": {"bar": "met", "least_change_taken_as_resolved": "10%"}, "Young's modulus": {"bar": "missed, with an error in a change of 20%, against a bar of 13% and 44% for predicting no change", "least_change_taken_as_resolved": "22%"}, "refractive index": {"bar": "missed, with an error in a change of 11%, against a bar of 3.5% and 22% for predicting no change", "least_change_taken_as_resolved": "13%"}, "mean bond length": {"bar": "missed, with an error in a change of 2.7% among films, against a bar of 2% and 22% for predicting no change", "least_change_taken_as_resolved": "4%"}, "mean coordination number": {"bar": "missed, with an error in a change of 13% (15% among films), against a bar of 10% and 69% for predicting no change", "least_change_taken_as_resolved": "17%"}}, "failed": {"Tauc gap, between like materials": "an error in a change of 29%, against a bar of 9% and 24% for predicting no change"}}, "atoms_in_the_cell": {"Ge": 48, "S": 30, "Sb": 18}, "density_g_per_cm3": 4.55, "youngs_modulus_gpa": 47.471, "mean_coordination": 3.167, "mean_bond_length_angstrom": 2.484, "formation_energy_ev_per_atom": -0.025, "refractive_index": 4.057, "tauc_gap_ev": 0.381, "bulk_modulus_gpa": 32.155, "shear_modulus_gpa": 18.928, "hse06_gap_between_levels_at_gamma_ev": 0.718, "failures": ["It gave no response to a field. Its Born charges missed their sum rule by over 0.1 e an atom, as a stalled run's can, and it is left out."], "structure_from_the_learned_potential": {"cubic_cell_side_angstrom": 13.398, "positions_angstrom": {"Ge": [[3.273, 13.224, 11.485], [12.197, 5.721, 4.693], [9.171, 12.763, 12.571], [2.611, 7.817, 3.813], [2.303, 9.806, 6.798], [7.227, 2.797, 11.876], [0.59, 7.702, 9.127], [11.29, 5.5, 9.498], [9.227, 5.107, 0.665], [9.94, 6.609, 7.577], [0.647, 1.982, 5.218], [0.661, 12.899, 5.537], [1.725, 3.567, 6.872], [7.582, 0.853, 8.635], [12.508, 1.411, 8.613], [3.46, 7.536, 10.32], [5.27, 9.326, 9.905], [4.721, 8.922, 4.511], [6.456, 0.722, 1.645], [12.449, 4.483, 2.384], [9.456, 8.704, 13.38], [12.378, 8.307, 4.763], [3.369, 3.998, 0.171], [10.822, 1.316, 12.603], [5.042, 9.337, 0.268], [6.936, 5.97, 0.935], [1.436, 1.55, 11.654], [8.364, 4.285, 4.297], [11.139, 8.391, 11.634], [2.587, 2.265, 1.682], [5.823, 3.998, 0.074], [6.627, 5.819, 3.401], [6.93, 7.824, 4.736], [6.938, 2.959, 5.94], [9.603, 3.469, 12.111], [1.098, 3.374, 3.217], [13.076, 11.867, 11.821], [9.851, 11.01, 0.751], [4.932, 11.189, 3.562], [7.085, 8.026, 13.074], [4.26, 0.832, 2.778], [10.994, 12.867, 5.757], [12.607, 0.771, 11.025], [6.561, 2.904, 9.507], [13.081, 7.284, 12.783], [8.412, 11.111, 2.662], [11.087, 3.07, 7.117], [2.749, 5.372, 3.343]], "S": [[9.91, 3.672, 9.902], [12.744, 12.74, 7.474], [12.93, 4.67, 6.752], [9.931, 5.779, 5.257], [8.38, 1.349, 6.602], [6.66, 2.953, 1.943], [1.348, 8.1, 11.431], [4.74, 4.897, 4.34], [3.028, 5.957, 1.206], [5.227, 10.614, 11.792], [2.487, 6.495, 8.598], [1.241, 8.099, 5.629], [2.58, 11.832, 5.914], [3.213, 12.25, 2.605], [1.253, 2.151, 8.664], [4.555, 5.918, 11.418], [12.556, 11.717, 4.39], [10.341, 7.028, 1.322], [1.961, 9.177, 2.185], [6.775, 4.337, 7.76], [1.871, 11.438, 11.799], [4.366, 2.482, 9.603], [6.281, 10.948, 1.705], [9.582, 0.089, 9.249], [6.159, 12.552, 8.89], [4.44, 9.211, 6.724], [1.477, 9.931, 8.778], [11.718, 1.822, 5.143], [1.171, 0.906, 0.55], [9.822, 7.038, 10.46]], "Sb": [[6.733, 6.921, 10.698], [6.574, 0.231, 12.414], [7.493, 7.811, 7.411], [9.055, 11.34, 10.319], [9.964, 3.227, 2.406], [11.425, 8.838, 7.327], [11.745, 10.389, 10.031], [1.766, 4.167, 11.494], [4.662, 1.431, 5.446], [13.021, 8.56, 1.808], [6.358, 12.487, 5.414], [8.258, 0.162, 3.554], [9.187, 9.095, 4.148], [12.726, 4.684, 12.932], [12.19, 1.184, 1.516], [12.444, 11.473, 1.064], [3.872, 0.205, 8.801], [8.964, 10.277, 6.749]]}}, "structure_relaxed_by_dft": {"cubic_cell_side_angstrom": 13.432, "positions_angstrom": {"Ge": [[3.314, 13.276, 11.511], [12.233, 5.936, 4.681], [9.14, 12.774, 12.641], [2.603, 7.802, 3.813], [2.277, 9.86, 6.816], [7.238, 2.755, 11.916], [0.573, 7.75, 9.172], [11.26, 5.461, 9.512], [9.223, 5.072, 0.658], [9.938, 6.704, 7.654], [0.685, 2.003, 5.239], [0.688, 12.97, 5.558], [1.762, 3.651, 6.82], [7.618, 0.82, 8.652], [12.582, 1.576, 8.59], [3.458, 7.495, 10.321], [5.396, 9.221, 9.878], [4.721, 8.92, 4.537], [6.46, 0.702, 1.662], [12.405, 4.501, 2.573], [9.469, 8.675, 0.017], [12.393, 8.522, 4.608], [3.415, 3.962, 0.18], [10.832, 1.247, 12.554], [5.052, 9.341, 0.235], [6.916, 5.965, 0.92], [1.475, 1.563, 11.651], [8.432, 4.369, 4.311], [11.193, 8.289, 11.754], [2.612, 2.239, 1.676], [5.848, 3.956, 0.066], [6.646, 5.844, 3.397], [6.944, 7.844, 4.736], [7.052, 2.999, 5.953], [9.622, 3.427, 12.162], [1.083, 3.324, 3.209], [13.158, 11.938, 11.728], [9.888, 11.007, 0.758], [4.966, 11.174, 3.561], [7.093, 8.016, 13.089], [4.278, 0.796, 2.795], [11.048, 12.971, 5.784], [12.658, 0.843, 10.986], [6.609, 2.883, 9.525], [13.124, 7.09, 12.901], [8.487, 11.157, 2.702], [11.142, 3.205, 7.06], [2.765, 5.344, 3.394]], "S": [[9.82, 3.666, 9.933], [12.804, 12.88, 7.504], [12.994, 4.816, 6.656], [9.961, 5.93, 5.239], [8.481, 1.394, 6.652], [6.658, 2.946, 1.961], [1.338, 8.033, 11.516], [4.782, 4.979, 4.448], [3.158, 5.928, 1.259], [5.297, 10.55, 11.738], [2.418, 6.48, 8.599], [1.195, 8.204, 5.572], [2.6, 11.885, 5.916], [3.264, 12.228, 2.545], [1.269, 2.381, 8.696], [4.518, 5.822, 11.383], [12.603, 11.822, 4.4], [10.371, 6.965, 1.351], [2.0, 9.135, 2.113], [6.818, 4.349, 7.798], [1.903, 11.436, 11.741], [4.402, 2.54, 9.681], [6.362, 10.87, 1.749], [9.603, 13.416, 9.276], [6.119, 12.607, 8.869], [4.402, 9.207, 6.763], [1.521, 9.996, 8.83], [11.79, 1.856, 5.156], [1.283, 0.791, 0.468], [9.827, 7.081, 10.447]], "Sb": [[6.753, 6.791, 10.766], [6.525, 0.166, 12.438], [7.397, 7.791, 7.432], [8.979, 11.314, 10.395], [9.984, 3.227, 2.452], [11.411, 9.046, 7.409], [11.664, 10.313, 10.142], [1.691, 4.193, 11.665], [4.748, 1.506, 5.423], [13.058, 8.757, 1.681], [6.323, 12.512, 5.452], [8.243, 0.148, 3.593], [9.18, 9.186, 4.265], [12.712, 4.367, 13.279], [12.333, 1.341, 1.351], [12.482, 11.582, 1.012], [3.83, 0.292, 8.816], [8.823, 10.327, 6.9]]}}, "run_times": ["melt and quench on a learned NEP in LAMMPS, and an anneal on PET-MAD-S 1.6, 6 runs (96 to 104 atoms): 852 to 1,157 s each on 4 vCPUs (AMD EPYC, Intel Xeon).", "r²SCAN+rVV10 relaxation in VASP, 6 runs (96 to 104 atoms): 612 to 1,161 s each on 16 vCPUs (AMD EPYC, Intel Xeon).", "r²SCAN response to a field in VASP, with no result, 2 runs: 115 to 12,141 s each on 16 vCPUs (AMD EPYC).", "r²SCAN+rVV10 elastic constants in VASP, 6 runs (96 to 104 atoms): 781 to 1,265 s each on 16 vCPUs (AMD EPYC, Intel Xeon).", "HSE06 levels in VASP, 4 runs (96 to 104 atoms): 153 to 249 s each on 16 vCPUs (AMD EPYC).", "r²SCAN optical spectrum in VASP, 4 runs (96 to 104 atoms): 418 to 524 s each on 16 vCPUs (AMD EPYC, Intel Xeon).", "r²SCAN response to a field in VASP, 2 runs (96 to 104 atoms): 7,161 to 8,874 s each on 16 vCPUs (AMD EPYC).", "a step, with no result: 975 s on 16 vCPUs (AMD EPYC)."]}